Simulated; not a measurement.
{"formula": "TlCrH2Cl8", "space_group": "P-1", "property": "band gap", "method": {"name": "HSE06, without phonons or spin–orbit coupling, but for the values that name the coupling", "program": "dft", "known_error": "In our tests on 44 magnetic insulators of 3d metals, HSE06 missed the measured gap, mostly an edge of absorption, by 0.7 eV on average, and was usually too wide."}, "notes": ["Whether the gap is direct is judged in the zone of the magnetic cell, which is twice as large as the crystal's primitive cell and folds its bands.", "Excitations within a partly filled d shell can absorb light far below this gap.", "That is with the moments along c, and is only an estimate, since a magnet's band edges may be other states in the two methods.", "The remaining notes are on the crystal's structure and ground state.", "r²SCAN+U+rVV10 can choose the wrong magnetic order, or give one to a crystal that really has none."], "structure": {"cell": {"a": 5.939, "b": 6.25, "c": 7.281, "alpha": 89.74, "beta": 89.97, "gamma": 91.8}, "sites": [["Tl", "1a", 0, 0, 0], ["Cr", "1b", 0, 0, 0.5], ["H", "2i", 0.2587, 0.3184, 0.7281], ["Cl", "2i", 0.2073, 0.8201, 0.7235], ["Cl", "2i", 0.2384, 0.8595, 0.277], ["Cl", "2i", 0.2467, 0.3075, 0.529], ["Cl", "2i", 0.2688, 0.3241, 0.9626]], "relaxed_in": "r²SCAN+U+rVV10 (U = 1 eV on Cr)", "starting_structure": "a calculated one from the Alexandria database"}, "values": {"band_gap_eV": 3.28, "gap_type": "direct", "least_direct_gap_eV": 3.28, "band_gap_with_spin_orbit_eV": 3.29, "sizes_of_the_largest_moments_within_atomic_spheres_μB": {"Cr": 2.75}}, "ground_state": {"method": "r²SCAN+U+rVV10", "program": "dft", "energy_above_hull_meV_per_atom": 39, "band_gap_eV": 2.42, "band_gap_with_spin_orbit_eV": 2.43, "magnetic_order": "antiferromagnetic"}, "notes_on_the_results": {"notes": ["The gap with spin–orbit coupling is HSE06's, plus the 0.01 eV that the coupling adds to the gap in r²SCAN+U+rVV10 on this structure."]}, "run_times": {"this_property": ["HSE06 single point with band energies (24 atoms, 18 k-points, bands at 10 k-points, spin-polarised): 61 s on 32 vCPUs (Intel Xeon)."]}}